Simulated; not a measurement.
{"formula": "Au6InGa", "space_group": "P4/mmm", "property": "electric field gradients and quadrupole couplings", "method": {"name": "r²SCAN", "program": "dft", "known_error": "These runs use's own PAW data, which differ from the ground state's."}, "notes": ["The gradients are for atoms at rest. Vzz is the tensor's principal value of largest size. A coupling is the size of eQVzz/h, for the isotope's tabulated quadrupole moment Q (Stone, IAEA, INDC(NDS)-0833, 2021). A site's number counts its element's sites in the structure's order.", "Spin–orbit coupling is left out, which can move the gradients at and beside Au and In. In our tests it moved some heavy elements' by next to nothing, and Bi's in Bi₂Se₃ by over half."], "caution": "Some of these results are doubtful; see the notes after them.", "structure": {"cell": {"a": 4.186, "c": 8.12}, "sites": [["Au", "1a", 0, 0, 0], ["Au", "1b", 0, 0, 0.5], ["Au", "4i", 0, 0.5, 0.2578], ["In", "1c", 0.5, 0.5, 0], ["Ga", "1d", 0.5, 0.5, 0.5]], "relaxed_in": "r²SCAN", "starting_structure": "a calculated one from the Alexandria database"}, "values": {"sites": {"Au1": {"Vzz_1e21_V_per_m2": -7.26, "asymmetry": 0.0, "Vzz_axis": "along c", "isotope": "197Au", "quadrupole_coupling_size_MHz": 96.0, "highest_NQR_line_MHz": 48.0}, "Au2": {"Vzz_1e21_V_per_m2": -8.48, "asymmetry": 0.0, "Vzz_axis": "along c", "isotope": "197Au", "quadrupole_coupling_size_MHz": 112, "highest_NQR_line_MHz": 56.1}, "Au3": {"Vzz_1e21_V_per_m2": -9.44, "asymmetry": 0.04, "Vzz_axis": "at right angles to c", "isotope": "197Au", "quadrupole_coupling_size_MHz": 125, "highest_NQR_line_MHz": 62.4}, "In": {"Vzz_1e21_V_per_m2": null}, "Ga": {"Vzz_1e21_V_per_m2": -0.17, "asymmetry": 0.0, "isotope": "69Ga", "quadrupole_coupling_size_MHz": 0.698, "highest_NQR_line_MHz": 0.349}}}, "ground_state": {"method": "r²SCAN", "program": "dft", "energy_above_hull_meV_per_atom": 66, "magnetic_order": "none"}, "notes_on_the_results": {"notes": ["In 10²¹ V/m², Vzz comes out as +0.35 (asymmetry 0.00) at In. That isn't given as a value, since it changes much with the k-points.", "By Löwdin's projections in the DFT code, Au1's d orbitals hold 9.72 electrons, and dxy + dx²−y² − (dxz + dyz)/2 − dz² is −0.04, with z along the axis of Vzz; Au2's d orbitals hold 9.71 electrons, and dxy + dx²−y² − (dxz + dyz)/2 − dz² is −0.02, with z along the axis of Vzz; Au3's d orbitals hold 9.71 electrons, and dxy + dx²−y² − (dxz + dyz)/2 − dz² is −0.04, with z along the axis of Vzz. These counts move charge from anions to cations, so they compare only between sites with like neighbours, and to about 0.03 electron. A positive imbalance makes Vzz more positive, but uneven p orbitals, which aren't counted, often outweigh it.", "The gradient at Au1, Au2 and Au3 is less sure than the known error says. Those of linear gold(I) were 11 to 38% too small, and those of square-planar gold(III) up to 1.9 mm/s off, most of all where the measured one is near zero.", "At Ga, a coarser mesh of k-points may change the gradient by up to a quarter, or by 0.04 × 10²¹ V/m² where it is small."]}, "run_times": {"this_property": ["r²SCAN single point with electric field gradients (8 atoms, 2,744 k-points): 29 s on 4 vCPUs (Intel Xeon).", "r²SCAN single point with electric field gradients on a coarser k-mesh as a check (8 atoms, 1,280 k-points): 22 s on 4 vCPUs (Intel Xeon).", "r²SCAN single point (8 atoms, 576 k-points): 28 s on 4 vCPUs (AMD EPYC).", "Together these used 5.3 vCPU-minutes."]}}